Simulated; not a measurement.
{"step": "BC* → B* + C*", "face": "Al₃Ta(110)", "about": "Part of a survey of atoms and small clusters of C, B, Si and P, some with N or O, which a precursor or co-reactant might leave in the thermal atomic layer deposition of Al3Ta on itself. The slab was cut from the crystal at rev-vdW-DF2's lattice (a = 3.846, c = 8.550 Å), and is 8.1 Å thick, with its lowest 57% of atoms held and Al outermost. In rev-vdW-DF2 it had the lowest surface energy of 23 endings of 9 low-index faces that aren't polar, each in its smallest cell, at chemical potentials midway between those of the film's equilibria with its two neighbouring solids. In rev-vdW-DF2's tests of this slab with Cl, CO and an adatom, a finer k-mesh than the energies' moved an energy of adsorption by up to 0.01 eV (0.7%), a wider cell (where the site was the same) by 0.01 eV (0.6%), and more held layers by 0.04 eV (2.3%), where the percentages are of those energies' mean size.", "method": "Plane-wave PAW DFT in our DFT code. rev-vdW-DF2 made the structures and vibrations, from starts that learned potentials proposed, and r²SCAN+rVV10, optB88-vdW and RPBE are single points on those structures. optB88-vdW is close kin to rev-vdW-DF2, so their agreement shows little, and RPBE has no dispersion, so it binds large fragments too weakly. A star marks what is adsorbed. Each fragment is alone in its cell on a clean face, where a film that grows is crowded and rough. Energies are electronic, with no zero-point energy unless they say so. The slab is Al66Ta18, with its lowest 48 atoms held, in a cell of 1.40 nm² by 22.5 Å, with a dipole correction. Its k-mesh is 2×2 shifted for structures and 3×3 for energies, which are extrapolated from a Gaussian smearing of 0.2 eV. Each energy had a search for lower electronic states. rev-vdW-DF2's also tested for a magnet, and the other methods have spin only where it found one. Wavenumbers are with the slab held still, so by the reduced mass the stretch of a bond to one of its atoms is too low, by up to about half where that atom is much the lighter. Reactants and products are each at their lowest found, and apart, from runs that aren't among those timed here. Atoms count as bonded within 1.22 times the sum of their covalent radii plus 0.1 Å, and hollows of different stacking aren't told apart.", "search": "The learned potential PET-MAD began 18 scans and 40 guesses with the bonds half made, and refined the lowest, which it also tried at 24 other places. Another learned potential climbed from 32 copies of the lowest tops. DFT tried 3 of the lowest paths, and a lower one may exist. Moves between sites and conformers are taken to be faster than the step. One calculator jumped between all these structures, which is the likely cause of any warning on its trajectory's energy.", "known_errors": ["Against 15 barriers of small molecules on Ru, Rh, Ir and NiAl, derived from measurements (three are those of functionals that match molecular beams, one of them RPBE), the mean absolute error was 0.41 eV (46% of the mean size) in rev-vdW-DF2, 0.50 (55%) in r²SCAN+rVV10, 0.35 (39%) in optB88-vdW and 0.16 (18%) in RPBE. On average rev-vdW-DF2 put the 7 from the gas 0.56 eV (77%) too low, the 5 splittings on the surface 0.29 eV (31%) too low and the 3 recombinations 0.28 eV (22%) too high. In rev-vdW-DF2, 29 differences between them of over 0.2 eV (0.87 on average) were 58% off, and 86% had the right sign. So rev-vdW-DF2 missed our pass mark (0.2 eV and 25%, with differences under 50% off and 85% right in sign). RPBE met it. Trends between faces are barely tested. No measured case had a halogen, a precursor or a large ligand, or was on Mo or a silicide.", "No measured case had B, Si, P, a bare cluster or a C–C scission, and the error in an energy of formation grows with each atom.", "A random 162 steps were searched again on PET-MAD alone, about three times as hard and from another seed. In rev-vdW-DF2 its top was over 0.1 eV lower (about 14% of a typical barrier) in 24, and that much higher in 11. Only 10 of the lower ones were converged saddles that lead to the products, and those were at most 0.5 eV lower.", "As a test of the program alone, VASP made r²SCAN+rVV10 single points on the same structures for 1099 steps of smaller fragments without spin. Its barriers differed from our DFT code's by a mean 0.004 eV (0.6% of their mean size), and by at most 0.03."], "outcome": "The top is a saddle that was converged on DFT's forces, with a negative curvature along its mode. DFT relaxations from its two sides gave the structures before and after it. Those could stop at 0.05 eV/Å, so either may be a shelf and no true minimum.", "top_above_the_reactants_eV": {"rev-vdW-DF2": 2.13, "r²SCAN+rVV10": 2.31, "optB88-vdW": 2.13, "RPBE": 2.23, "range": "0.18 eV, 8% of their mean size (0.18 eV without RPBE)"}, "reaction_energy_eV": {"rev-vdW-DF2": 1.61, "r²SCAN+rVV10": 1.71, "optB88-vdW": 1.61, "RPBE": 1.7, "range": "0.10 eV, 6% of their mean size (0.10 eV without RPBE)", "signs": "agree"}, "rates": {"about": "By transition-state theory, at kT/h over the highest in free energy of the top and the two sides, with no tunnelling, diffusion or count of equivalent paths. Where two fragments meet, a constant is per site, and is to be multiplied by both coverages. The adsorbate's atoms vibrate harmonically on a rigid slab, with imaginary modes and those under 50 cm⁻¹ raised to that, which understates the entropy of what is loosely bound.", "°C": [200, 300, 400], "forward": {"rev-vdW-DF2_zero_point_change_to_the_top_eV": -0.05, "rev-vdW-DF2_prefactor_over_the_top_at_300_°C_per_s": "4.5e+12", "log10_rate_constant_per_s": {"rev-vdW-DF2": [-9.6, -5.6, -2.9], "r²SCAN+rVV10": [-11.4, -7.2, -4.2], "optB88-vdW": [-9.5, -5.6, -2.9], "RPBE": [-10.5, -6.5, -3.6], "range": [1.9, 1.6, 1.3], "range_without_RPBE": [1.9, 1.6, 1.3]}}, "backward": {"rev-vdW-DF2_zero_point_change_to_the_top_eV": -0.04, "rev-vdW-DF2_prefactor_over_the_top_at_300_°C_per_s": "1.0e+13", "log10_rate_constant_per_s": {"rev-vdW-DF2": [7.8, 8.8, 9.4], "r²SCAN+rVV10": [7.0, 8.1, 8.9], "optB88-vdW": [7.9, 8.8, 9.5], "RPBE": [7.8, 8.8, 9.4], "range": [0.9, 0.7, 0.6], "range_without_RPBE": [0.9, 0.7, 0.6]}}}, "in_rev-vdW-DF2": {"apart": {"BC*": "B to 1 Al and 1 Ta; C to 2 Al and 1 Ta", "B*": "B to 3 Al and 1 Ta", "C*": "C to 3 Al and 1 Ta"}, "along_the_path": {"before": {"eV_against_the_top_on_the_structures_mesh": -1.62, "parting_B1–C2_Å": 1.52, "bonded": "B to 3 Al and 1 Ta; C to 3 Al and 1 Ta"}, "top": {"eV_against_the_top_on_the_structures_mesh": 0.0, "parting_B1–C2_Å": 2.62, "bonded": "B to 3 Al and 1 Ta; C to 3 Al and 1 Ta"}, "after": {"eV_against_the_top_on_the_structures_mesh": -0.05, "parting_B1–C2_Å": 3.02, "bonded": "B to 3 Al and 1 Ta; C to 3 Al and 1 Ta"}}, "at_the_top": {"bonds_to_the_slab_Å": {"B1–Al(s)": [2.16, 2.17, 2.25], "B1–Ta(s)": [2.23], "C2–Al(s)": [1.96, 2.06, 2.07], "C2–Ta(s)": [2.03]}, "bader_charge_e": -4.15, "bader_charges_e": {"B1": -1.81, "C2": -2.34}, "work_function_eV": {"clean": 4.01, "with_it": 4.2}, "d_band_centre_of_the_bonded_atoms_when_clean_eV": 0.47, "largest_move_of_a_slab_atom_Å": 0.32, "wavenumbers_cm-1": "212i 398 403 443 462 502", "structure_Å": "B1 0.00 0.00 0.48; C2 -2.59 0.00 0.11; Ta(s) 1.36 0.00 -1.29; Al(s) -1.29 0.00 -1.36; Al(s) 0.03 2.15 0.24; Al(s) 0.03 -2.15 0.23; Ta(s) -4.11 0.01 -1.24; Al(s) -2.74 -2.06 0.18; Al(s) -2.74 2.06 0.17"}}, "run_times": ["a search for a fragment's poses with the learned potential PET-MAD (86 atoms): 234 s on 16 vCPUs (Intel Xeon).", "a search for a step's saddles with the learned potential PET-MAD (86 atoms): 1,374 s on 16 vCPUs (Intel Xeon).", "rev-vdW-DF2 search for a saddle and its ends in our DFT code, with the learned potential PET-MAD choosing the steps, 2 runs (86 atoms): 830 to 1,048 s each on 16 vCPUs (AMD EPYC, Intel Xeon).", "rev-vdW-DF2 relaxation of a slab in our DFT code (84 atoms): 35 s on 16 vCPUs (AMD EPYC).", "rev-vdW-DF2 single point on a slab in our DFT code, with a search for lower electronic states, 3 runs (84 to 86 atoms): 15 to 210 s each on 16 vCPUs (AMD EPYC).", "r²SCAN+rVV10 single point on a slab in our DFT code, with a search for lower electronic states, 2 runs (84 to 86 atoms): 89 to 133 s each on 16 vCPUs (AMD EPYC).", "optB88-vdW single point on a slab in our DFT code, with a search for lower electronic states, 2 runs (84 to 86 atoms): 43 to 177 s each on 16 vCPUs (AMD EPYC, Intel Xeon).", "RPBE single point on a slab in our DFT code, with a search for lower electronic states, 2 runs (84 to 86 atoms): 25 to 49 s each on 16 vCPUs (AMD EPYC).", "searches for saddles and their ends with a learned potential, and not DFT (86 atoms): 21 s on one shared H100.", "rev-vdW-DF2 force constants of an adsorbate by finite differences in our DFT code (86 atoms): 482 s on 16 vCPUs (Intel Xeon)."]}